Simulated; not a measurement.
{"formula": "In7AlSb8", "space_group": "F-43m", "property": "surface energy and band edges", "of": {"face": "(3 1 1)", "terminations": ["4 Sb, with In3Al at 0.48 Å beneath it as cut", "4 In, with Sb at 0.40 Å beneath it as cut"]}, "method": {"name": "r²SCAN+rVV10 on a slab", "program": "dft"}, "notes": ["The cut breaks 7.9 In–Sb (2.80 to 2.83 Å) and 0.7 Al–Sb (2.71 Å) bonds per nm², for the two new faces together.", "The slab's two sides differ, so its energy and stress are their means, and any pair of numbers is in the order of the terminations.", "The slab is bare and stoichiometric. A learned potential (PET-OMat) chose its cut.", "The values leave out spin–orbit coupling.", "The remaining notes are on the crystal's structure and ground state.", "The ground state's two gaps alone don't show whether spin–orbit coupling has inverted the bands.", "With spin–orbit coupling a gap in r²SCAN+rVV10 is usually too narrow, unless the bands are inverted, so it needn't be nearer the real one than the gap without."], "caution": "Some of these results are doubtful; see the notes after them.", "values": {"mean_surface_energy_J_per_m2": null, "ionisation_energy_eV": null, "electron_affinity_eV": null}, "structure": {"cell": {"a": 12.947}, "sites": [["In", "4a", 0, 0, 0], ["In", "24g", 0.0008, 0.25, 0.25], ["Al", "4b", 0.5, 0.5, 0.5], ["Sb", "16e", 0.3792, 0.3792, 0.3792], ["Sb", "16e", 0.875, 0.875, 0.875]], "relaxed_in": "r²SCAN+rVV10", "starting_structure": "an ordered model of a disordered alloy, made by putting other elements into a structure from the Materials Project or the Crystallography Open Database and relaxing it with the learned potential PET-OMat", "slab": {"atoms": 80, "thickness_A": 19.5, "surface_cell": {"a": 9.15, "b": 15.86, "gamma": 106.8}}}, "ground_state": {"method": "r²SCAN+rVV10", "program": "dft", "energy_above_hull_meV_per_atom": 5, "magnetic_order": "none"}, "notes_on_the_results": {"notes": ["As cut, the slab has an electric field inside, from a polar cut or from charge that passes between its sides, and it wasn't relaxed. Another termination of this face needn't have one. Such a field tilts a slab's levels, and makes its energy depend on its thickness. So its figures are unreliable, and none is given as a value.", "The remaining notes are on the crystal's structure and ground state.", "In r²SCAN+rVV10, a gap as narrow as this crystal's is often half the real one, or less."], "on_the_method": {"known_error": "None applies, since it gives no value."}}, "run_times": {"this_property": ["The learned potential PET-OMat, first guess at the structure, which DFT may not use (16 atoms): 7 s on 4 vCPUs (Intel Xeon).", "The learned potential PET-OMat, screening and relaxations of candidate slabs, 4 runs (at most 128 atoms): from 96 s (1 face) to 4.3 min (7 faces) on 16 vCPUs, summing to 9.2 min.", "r²SCAN+rVV10 single point, 19 runs: from 24 s (48 atoms, 4 k-points, cell with vacuum) to 9.6 min (96 atoms, 24 k-points, cell with vacuum) on 16 vCPUs, summing to 51 min.", "r²SCAN+rVV10 single point, 5 runs: from 34 s (32 atoms, 4 k-points, cell with vacuum) to 66 s (16 atoms, 96 k-points) on 4 vCPUs (AMD EPYC), summing to 4.4 min.", "r²SCAN+rVV10 relaxation in a fixed cell, 4 runs (cell with vacuum): from 21 s (32 atoms, 9 k-points, 4 steps) to 2.7 min (80 atoms, 6 k-points, 6 steps) on 16 vCPUs (AMD EPYC), summing to 4.8 min.", "r²SCAN+rVV10 single point with band energies, 2 runs (cell with vacuum): 58 s (48 atoms, 16 k-points, bands at 8 k-points) and 3.9 min (80 atoms, 12 k-points, bands at 12 k-points) on 16 vCPUs (AMD EPYC).", "r²SCAN+rVV10 single point with band energies, 2 runs (16 atoms, bands at 1 k-point): 13 s (3×3×3 k-mesh) and 19 s (4×4×4 k-mesh) on 4 vCPUs (AMD EPYC).", "HSE06 single point (16 atoms, 3×3×3 k-mesh): 22 s on 16 vCPUs (Intel Xeon).", "HSE06 single point (48 atoms, 4 k-points, cell with vacuum): 37 min on 32 vCPUs (AMD EPYC).", "HSE06 single point (32 atoms, 4 k-points, cell with vacuum): 13 min on 16 vCPUs (AMD EPYC).", "Together these used 42 vCPU-hours.", "These runs were for 6 cuts of its faces together."]}}